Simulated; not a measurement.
{"formula": "Li2MnV(PO4)2F2", "space_group": "P-1", "property": "altermagnetism and spin splitting", "method": {"name": "r²SCAN+U (U = 1.7 eV on Mn and 1 eV on V)", "program": "dft", "known_error": "Its classing of a given order agreed with a second analysis for all 137 antiferromagnets in our tests, so it is as sure as the calculated order and structure."}, "notes": ["In the calculated order, spins are opposed in all of the Mn–V pairs at 3.70 Å and in none of the Mn–Mn pairs at 5.18 Å. The real crystal's pattern can be another.", "The remaining notes are on the crystal's structure and ground state.", "In our tests on oxides, the gap in r²SCAN with a U missed measured ones by 0.5 eV on average, and was about as often too wide as too narrow.", "r²SCAN+U can choose the wrong magnetic order, or give one to a crystal that really has none."], "values": {"is_altermagnet": false, "largest_spin_moment_within_a_sphere_μB": 3.39}, "structure": {"cell": {"a": 5.18, "b": 5.229, "c": 7.31, "alpha": 109.87, "beta": 104.66, "gamma": 98.18}, "sites": [["Li", "2i", 0.4147, 0.0679, 0.6843], ["Mn", "1a", 0, 0, 0], ["V", "1h", 0.5, 0.5, 0.5], ["P", "2i", 0.0484, 0.3718, 0.7361], ["O", "2i", 0.1334, 0.6748, 0.8925], ["O", "2i", 0.1432, 0.1699, 0.838], ["O", "2i", 0.2077, 0.336, 0.5814], ["O", "2i", 0.2647, 0.7274, 0.3794], ["F", "2i", 0.3875, 0.1761, 0.2457]], "relaxed_in": "r²SCAN+U (U = 1.7 eV on Mn and 1 eV on V)", "starting_structure": "a calculated one from the Materials Project"}, "ground_state": {"method": "r²SCAN+U", "program": "dft", "energy_above_hull_meV_per_atom": 8, "magnetic_order": "antiferromagnetic"}, "notes_on_the_results": {"notes": ["It isn't an altermagnet, since a translation takes one spin's atoms to the other's, which makes the two spins' bands the same at every k-point. None of the orders that were searched is one."]}}